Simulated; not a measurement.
{"formula": "NaTl3Pa2S6", "space_group": "C2/m", "property": "orbital make-up of the electronic states", "method": {"name": "r²SCAN+rVV10, with Löwdin's projections of the states", "program": "our DFT code", "known_error": "In our tests on 61 crystals, our DFT code and VASP agreed within 0.05 eV on a centre and 1 point on a share nine times in ten, but another choice of orbitals often changes a share by 10 to 60% of itself, and typically moves a centre by 0.1 eV, or by 0.3 for an early metal's d and 0.7 for a metal's p."}, "notes": ["Our DFT code projects the states on free atoms' orbitals, made orthogonal by Löwdin's method, and our own script averages over energy, so counts and shares are approximate.", "A shell's centre is the mean energy of the middle 80% of its filled states, over all its element's atoms, and its marks are the means around their 10% and 90% points. Its count includes its share of the bonds, so a formally empty shell has one too.", "Energies are from the Fermi level, and states are counted down to −12 eV, or −17 for Tl 6s, Tl 6p, Pa 6d and S 3p. A shell may have gaps between its marks, so its centre is a mean and needn't be a level. Weight in a distant band can pull a mark far out, and the centre too.", "In reality the 5f states of Pa are much changed by spin–orbit coupling and by correlation, which are left out, so their figures are only a rough guide.", "Densities of states are of both spins, and are converged to about 5%, except beside narrow peaks and in dips. Those at the Fermi level are averaged over about 0.1 eV, so beside a steep edge they take in its tail.", "The rest of the states lies in shells that aren't named, such as most elements' outer s, or in no orbital, as between the atoms. Most metals' empty p shells aren't projected on, so their neighbours' counts and shares take in part of that weight.", "The d shell of Pa is wide enough to take in part of the neighbours' states, so its weight in the filled states and at the Fermi level can be too high.", "These states are calculated without spin–orbit coupling, which would split Tl 6p.", "The remaining notes are on the crystal's structure and ground state.", "Few compounds of Pa have been made, so a missing competing phase is likelier than usual.", "A partly filled 5f shell has several states in r²SCAN, and a calculation can end in one that is up to 0.1 eV per atom above the lowest, with another gap and another ranking of the magnetic orders.", "r²SCAN puts the filled 5f levels of protactinium too high and the empty ones too low, which can close a gap.", "r²SCAN+rVV10 can give a metal moments that are too large, or that the real one lacks, and can choose the wrong order."], "caution": "The crystal's structure or ground state is in some doubt; see the notes after the results.", "structure": {"cell": {"a": 18.976, "b": 3.995, "c": 8.842, "beta": 109.82}, "sites": [["Na", "2a", 0, 0, 0], ["Tl", "2c", 0, 0, 0.5], ["Tl", "4i", 0.3457, 0, 0.1724], ["Pa", "4i", 0.3356, 0, 0.6818], ["S", "4i", 0.1686, 0, 0.111], ["S", "4i", 0.1798, 0, 0.5458], ["S", "4i", 0.4788, 0, 0.7585]], "relaxed_in": "r²SCAN+rVV10", "starting_structure": "a calculated one from the Alexandria database"}, "values": {"filled_shells": {"Tl 6s": {"electrons_per_atom": 1.9, "centre_eV": -5.71, "lower_mark_eV": -7.4, "upper_mark_eV": -2.4}, "Tl 6p": {"electrons_per_atom": 0.9, "centre_eV": null, "lower_mark_eV": null, "upper_mark_eV": -2.9}, "Pa 6d": {"electrons_per_atom": 2.6, "centre_eV": null, "lower_mark_eV": null, "upper_mark_eV": -2.3}, "Pa 5f": {"electrons_per_atom": 1.7, "centre_eV": -1.82, "lower_mark_eV": -4.0, "upper_mark_eV": -0.2}, "S 3p": {"electrons_per_atom": 4.5, "centre_eV": -3.72, "lower_mark_eV": -5.5, "upper_mark_eV": -2.4}}, "states_at_the_fermi_level_per_eV_per_atom": 0.37, "mean_states_per_eV_per_atom_in_ranges_from_the_fermi_level": {"−1.5 to 0 eV": 0.11, "−0.3 to 0 eV": 0.22, "0 to 0.3 eV": 0.43, "0 to 1.5 eV": 1.42}, "shares_at_the_fermi_level_percent": {"Pa 5f": 72, "Pa 6d": 14, "Tl 6p": 6, "S 3p": 4, "the rest": 4}, "states_at_the_fermi_level_per_eV_per_atom_of_its_element": {"Tl 6s": 0.005, "Tl 6p": 0.089, "Pa 6d": 0.31, "Pa 5f": 1.61, "S 3p": 0.028}}, "ground_state": {"method": "r²SCAN+rVV10", "program": "our DFT code", "energy_above_hull_meV_per_atom": 51, "magnetic_order": "antiferromagnetic", "kind_of_order_is_decided_in_this_method": false}, "notes_on_the_results": {"notes": ["Part of Tl 6p lies far down, among the s bands, which pull its lower mark down to −13.3 eV, and can pull its centre too, which comes out at −5.66 eV, so neither is given as a value.", "Part of Pa 6d lies far down, among the s bands, which pull its lower mark down to −13.7 eV, and can pull its centre too, which comes out at −5.58 eV, so neither is given as a value.", "Within 1.5 eV of the Fermi level the density of states, per eV and atom and averaged over about 0.1 eV, is highest (2.10) at +1.00 eV. Unaveraged, it is under 0.002, as in a gap or a very light band, from about −1.68 to −0.58 eV.", "The remaining notes are on the crystal's structure and ground state.", "The ground state's moments on protactinium are the spins alone, without the orbital moments that spin–orbit coupling brings. The real moments on protactinium, and their order, may be quite different, or they may vanish.", "The magnetic order is undecided, since the lowest states are too close to rank with confidence."]}, "run_times": {"this_property": ["Our DFT code, r²SCAN+rVV10 single point with density of states (24 atoms, 9×9×9 k-mesh, 17×17×17 k-mesh for the density of states, spin-polarised): 30 min on 32 vCPUs (Intel Xeon)."]}}